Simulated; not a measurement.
{"formula": "Sc2PdCuGa4", "space_group": "Amm2", "property": "Bader charges", "method": {"name": "r²SCAN, with Bader's analysis of the density", "program": "our DFT code", "known_error": "In our tests on over 100 crystals, our DFT code's and VASP's mean charges of an element differed by 0.01 e in the median, and by about 0.3 e at most, in perchlorates, where our DFT code's match a calculation with all the electrons."}, "notes": ["Sites are numbered by element in the order of the structure's list, and are given only where an element's atoms differ by 0.05 e or more.", "A Bader charge is not an oxidation state: in a salt it's usually smaller, and in an alloy it also counts how the atoms share the space.", "Our own script averages the atoms' charges, and gives any maximum of the density on a bond between two like atoms of a non-metal or metalloid to those atoms.", "Electrons between the atoms, as in an electride, count as an atom's unless the density has a maximum there."], "values": {"mean_charges_e": {"Sc": 1.55, "Pd": -1.25, "Cu": -0.71, "Ga": -0.29}, "charges_of_unlike_sites_e": {"Ga1": -0.23, "Ga2": -0.34}, "mean_basin_volumes_Å3": {"Sc": 11.6, "Pd": 20.8, "Cu": 16.3, "Ga": 17.5}}, "structure": {"cell": {"a": 6.405, "b": 4.183, "c": 9.737}, "sites": [["Sc", "2a", 0, 0, 0], ["Sc", "2b", 0.5, 0, 0.1642], ["Pd", "2a", 0, 0, 0.2859], ["Cu", "2b", 0.5, 0, 0.8786], ["Ga", "4c", 0.2051, 0, 0.7107], ["Ga", "4c", 0.3036, 0, 0.4542]], "relaxed_in": "r²SCAN", "starting_structure": "a calculated one from the Open Quantum Materials Database"}, "ground_state": {"method": "r²SCAN", "program": "our DFT code", "energy_above_hull_meV_per_atom": 4, "magnetic_order": "none"}, "run_times": {"this_property": ["Our DFT code, r²SCAN single point with Bader charges (8 atoms, 750 k-points): 63 s on 4 vCPUs (AMD EPYC)."]}}